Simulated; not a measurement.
{"formula": "InPu2F8", "space_group": "Cm", "property": "electric field gradients and quadrupole couplings", "method": {"name": "r²SCAN+U (U = 1 eV on Pu)", "program": "dft", "known_error": "In our tests on 74 crystals, none a known magnet or with a U, 83 quadrupole couplings lay typically 10% from the measured ones, but small ones can be far off, and in four salts with nearly degenerate d orbitals Fe's Mössbauer splittings were mostly 1.6 to 3 times too large."}, "notes": ["The gradients are for atoms at rest. Vzz is the tensor's principal value of largest size. A coupling is the size of eQVzz/h, for the isotope's tabulated quadrupole moment Q (Stone, IAEA, INDC(NDS)-0833, 2021). A site's number counts its element's sites in the structure's order.", "Spin–orbit coupling is left out, which can move the gradients at and beside In and Pu. In our tests it moved some heavy elements' by next to nothing, and Bi's in Bi₂Se₃ by over half.", "The gradients are those of the magnetic state, whose order, uneven filling of the orbitals or slight distortion can give a site a gradient or an asymmetry that the structure's symmetry forbids. Where it makes a site's atoms differ, the largest is given. An NQR line leaves out the hyperfine field of that order, which would split it.", "The remaining notes are on the crystal's structure and ground state.", "r²SCAN+U can choose the wrong magnetic order, or give one to a crystal that really has none."], "caution": "Some of these results are doubtful; see the notes after them.", "values": {"sites": {"In": {"Vzz_1e21_V_per_m2": -1.06, "asymmetry": 0.66, "Vzz_axis": "at 38° to its shortest bond (to F)", "isotope": "115In", "quadrupole_coupling_size_MHz": 19.8, "highest_NQR_line_MHz": 3.19}, "Pu": {"Vzz_1e21_V_per_m2": null}, "F1": {"Vzz_1e21_V_per_m2": 3.01, "asymmetry": 0.8}, "F2": {"Vzz_1e21_V_per_m2": 2.89, "asymmetry": 0.99}, "F3": {"Vzz_1e21_V_per_m2": 5.04, "asymmetry": 0.21}, "F4": {"Vzz_1e21_V_per_m2": 3.88, "asymmetry": 0.43}, "F5": {"Vzz_1e21_V_per_m2": -3.72, "asymmetry": 0.82}}}, "structure": {"cell": {"a": 7.145, "b": 11.061, "c": 4.44, "beta": 98.67}, "sites": [["In", "2a", 0, 0, 0], ["Pu", "4b", 0.0122, 0.3246, 0.4373], ["F", "2a", 0.403, 0, 0.1877], ["F", "2a", 0.6151, 0, 0.7027], ["F", "4b", 0.0105, 0.2667, 0.9406], ["F", "4b", 0.2012, 0.1512, 0.5076], ["F", "4b", 0.3196, 0.3536, 0.3557]], "relaxed_in": "r²SCAN+U (U = 1 eV on Pu)", "starting_structure": "a calculated one from the Alexandria database"}, "ground_state": {"method": "r²SCAN+U", "program": "dft", "energy_above_hull_meV_per_atom": 131, "magnetic_order": "ferromagnetic", "kind_of_order_is_decided_in_this_method": false}, "notes_on_the_results": {"notes": ["In 10²¹ V/m², Vzz comes out as +22.8 (asymmetry 0.70) at Pu. That isn't given as a value, since the f shell may be partly filled, and this calculation can't be relied on for which of its orbitals are filled.", "By Löwdin's projections, In's p orbital along the axis of Vzz holds 0.17 electrons, and the two across it 0.16 each on average. These counts move charge from anions to cations, so they compare only between sites with like neighbours, and to about 0.03 electron. In our tests an imbalance of under 0.2 electron followed the gradient poorly.", "At F1, F2, F3, F4 and F5, a coarser mesh of k-points may change the gradient by up to a quarter, or by 0.04 × 10²¹ V/m² where it is small.", "Where the asymmetry is near 1, Vzz's sign and axis say little.", "The remaining notes are on the crystal's structure and ground state.", "The ground state's moments on plutonium are the spins alone, without the orbital moments that spin–orbit coupling brings. The real moments on plutonium, and their order, may be quite different, or they may vanish.", "The magnetic order is undecided, since the lowest states are too close to rank with confidence.", "The electrons with a U may settle in several states, and this is the lowest that a search found in this cell.", "The ground state's Fermi level lies less than 0.1 eV above a gap of about 0.9 eV, with 1 electron between them for every 11 atoms, and less than 0.1 eV below a gap of about 0.7 eV, with 1 hole between them for every 11 atoms.", "The crystal comes out as a metal with its U, which suits insulators: a U favours moments, and an order of charges or orbitals that would open a gap can be missed."]}, "run_times": {"this_property": ["r²SCAN+U single point with electric field gradients, 2 runs (11 atoms, spin-polarised): 2.4 min (540 k-points) and 5.9 min (1,134 k-points) on 16 vCPUs (Intel Xeon).", "r²SCAN+U single point (11 atoms, 576 k-points, spin-polarised): 2.1 min on 16 vCPUs (Intel Xeon).", "Together these used 2.8 vCPU-hours."]}}